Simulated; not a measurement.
{"formula": "Ba3Pd2Sn4", "space_group": "C2/m", "property": "Mössbauer parameters", "of": {"nucleus": "119Sn"}, "method": {"name": "r²SCAN", "program": "dft", "known_error": "In our tests its isomer shifts missed 27 measured ones by 0.12 mm/s on average, and its splittings were typically a quarter off, and too large for tin(II)."}, "notes": ["The parameters are for atoms at rest. Velocities are for the γ ray of 23.87 keV. The splitting has the sign of eQVzz, for the excited level's tabulated quadrupole moment Q of −132 mb (Stone, IAEA, INDC(NDS)-0833, 2021). A site's number counts its element's sites in the structure's order.", "The isomer shift is against CaSnO₃ or SnO₂, from the density at the nucleus by a straight line that is fitted to the measured shifts of 27 sites. How well it ranks similar crystals hasn't been tested.", "Spin–orbit coupling is left out, which can move the gradients at and beside Sn. In our tests it moved some heavy elements' by next to nothing, and Bi's in Bi₂Se₃ by over half."], "structure": {"cell": {"a": 13.191, "b": 4.602, "c": 9.703, "beta": 97.75}, "sites": [["Ba", "2a", 0, 0, 0], ["Ba", "4i", 0.3296, 0, 0.3432], ["Pd", "4i", 0.3933, 0, 0.7224], ["Sn", "4i", 0.0507, 0, 0.377], ["Sn", "4i", 0.2761, 0, 0.9243]], "relaxed_in": "r²SCAN", "starting_structure": "a calculated one from the Alexandria database"}, "values": {"sites": {"Sn1": {"isomer_shift_mm_per_s": 2.0, "quadrupole_splitting_mm_per_s": -0.48, "Vzz_1e21_V_per_m2": 5.56, "asymmetry": 0.52, "Vzz_axis": "towards a neighbouring Sn"}, "Sn2": {"isomer_shift_mm_per_s": 2.04, "quadrupole_splitting_mm_per_s": -0.7, "Vzz_1e21_V_per_m2": 8.04, "asymmetry": 0.54, "Vzz_axis": "along b"}}, "mean_isomer_shift_mm_per_s": 2.02}, "ground_state": {"method": "r²SCAN", "program": "dft", "energy_above_hull_meV_per_atom": 50, "magnetic_order": "none"}, "notes_on_the_results": {"notes": ["By Löwdin's projections, Sn1's valence shell holds 1.41 s and 2.87 p electrons, of which the p orbital along the axis of Vzz holds 0.87 electrons, and the two across it 1.00 each on average; Sn2's valence shell holds 1.39 s and 2.84 p electrons, of which the p orbital along the axis of Vzz holds 0.83 electrons, and the two across it 1.00 each on average. These counts move charge from anions to cations, so they compare only between sites with like neighbours, and to about 0.03 electron. In our tests an imbalance of under 0.2 electron followed the gradient poorly. In a few test crystals an s electron was worth about +3.6 mm/s of shift, and a p electron −0.4."]}, "run_times": {"this_property": ["r²SCAN single point with electric field gradients, 2 runs (9 atoms): 19 s (750 k-points) and 46 s (1,620 k-points) on 16 vCPUs (AMD EPYC).", "r²SCAN single point (9 atoms, 384 k-points): 21 s on 16 vCPUs (AMD EPYC).", "Together these used 23 vCPU-minutes."]}}